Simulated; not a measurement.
{"formula": "GaP", "space_group": "F-43m", "property": "point defect", "of": {"defect": "interstitial H"}, "method": {"name": "r²SCAN supercell at one k-point, searched from several starting structures in PBEsol, corrected for its size, and set against HSE06's band edges, with the energies of the states that are stable or nearly so from a larger supercell of 128 atoms", "program": "VASP 6.6.1, with our DFT code for the band edges and the permittivity, and pydefect 0.10.1 for the correction", "known_error": "Hydrogen's levels were 0.07 eV from measured ones on average in eight semiconductors; formation energies were 0.5 eV off for Schottky and Frenkel pairs, nearly all in halides, and a like calculation of neutral oxygen vacancies was 0.8 eV off; those tests had no larger supercell."}, "notes": ["Charges from +1 to −1 were calculated, in a supercell of 54 atoms whose images lie 11.6 Å apart. There, at one mean-value k-point, away from Γ, VASP relaxed twelve defect structures with PBEsol, and then, with r²SCAN, the best at each charge that the defect held. A relaxation stops, often at its first step in the second functional, once it is predicted to gain under 4 meV more in the first or 8 meV in the second, and that gain is counted. One that runs out of steps may have up to 50 meV left. The size correction (after Kumagai and Oba) uses a static permittivity of 11.4.", "H₂ is taken as no richer than at 1000 K and 1 bar, and all else is at 0 K.", "Only the nearest neighbours are listed, so longer bonds may be left out.", "The remaining notes are on the crystal's structure and ground state.", "The gap in r²SCAN is typically 20 to 30% too narrow, by our tests."], "structure": {"cell": {"a": 5.452}, "sites": [["Ga", "4a", 0, 0, 0], ["P", "4c", 0.25, 0.25, 0.25]], "relaxed_in": "r²SCAN", "starting_structure": "a measured one from the Crystallography Open Database"}, "values": {"host_band_gap_eV": 2.27, "stable_charges": [1, -1], "transition_levels": [{"charges": "+1/-1", "above_valence_band_eV": 1.28, "below_conduction_band_eV": 0.98}], "formation_energy_with_fermi_level_at_valence_band_top_eV": {"+1": 1.17, "-1": 3.73}, "formation_energy_with_fermi_level_in_mid_gap_eV": 2.3, "growth_for_these_energies": {"favours_the_defect": "most", "chemical_potentials_from_elements_at_0_K_eV": {"H": -0.71}, "in_equilibrium_with": ["H₂ gas at 1000 K and 1 bar"]}}, "ground_state": {"method": "r²SCAN", "program": "our DFT code", "energy_above_hull_meV_per_atom": 0, "magnetic_order": "none"}, "notes_on_the_results": {"notes": ["Aligned by the mean electrostatic potential, HSE06's valence-band top lies 0.25 eV below r²SCAN's, and its conduction-band bottom 0.16 eV above r²SCAN's, whose gap is 1.85 eV with the supercell's settings. Unless it is said below, a deep level stays put while those edges move, so its depth changes by that edge's shift.", "With r²SCAN, VASP also relaxed the states that are stable or nearly so in a larger supercell, of 128 atoms whose images lie 15.4 Å apart, and corrected them likewise. That changed their energies by +0.01 eV at +1, +0.01 eV at 0, +0.07 eV at 0 with the electron trapped and 0.00 eV at −1. The results include those changes, while the structures, the relaxation that follows a capture and any other state's energy are the first cell's. Counting from the valence-band top, the first cell alone gave (+1/−1) at 1.29 eV.", "The level (+1/−1) takes more than one electron at once (negative U), and there the charge 0 lies 0.25 eV higher with its electron self-trapped (and its self-interaction taken out).", "At a charge of +1, it has 1 P at 1.40 Å. At a charge of −1, it has 1 Ga at 1.70 Å.", "The following capture's numbers are only for information, and aren't settled, since one of its two states is never stable. At a charge of 0 the defect can capture a hole from the valence-band top, which frees 1.53 eV. The atoms then move, by 2.4 amu^½ Å in mass-weighted distance, and give 0.42 eV to phonons, so the emission peaks at 1.11 eV. Of that relaxation, 0.06 eV is the correction for the cell's size, mostly for the ions' polarisation beyond it. The motion and its forces are only those within the cell. By the forces that set off that motion, the phonons' mean energy is 165 meV, and so the Huang–Rhys factor is 2.5. That makes the band 0.62 eV wide at half its height in the cold, and 0.62 eV at 300 K. The two states' parabolas cross 0.74 eV up, which is the classical barrier to capture without light. Any error in HSE06's gap passes into these energies. This capture is at the level (+1/0), 1.53 eV above the valence-band top and 0.74 eV below the conduction-band bottom. That isn't among the levels above, since the state at a charge of 0 misses being stable by 0.25 eV where it comes nearest. In that state the electron traps itself. 30% of its orbital is on one Ga, with 29% on one P nearby. The Ga's 3 bonds to P, of 2.28 to 2.31 Å, lengthen by between 0.00 and 0.03 Å. The Ga moves 0.20 Å relative to those neighbours. Another bond of 1.40 Å, between one H and one P, lengthens by 0.16 Å. Farther out, one H at 1.88 Å moves most, by 0.35 Å.", "With the Fermi level at the valence-band top, the formation energy is 2.70 eV at a charge of 0. By these runs that charge is never stable."]}, "run_times": {"this_property": ["Our DFT code, r²SCAN single point (2 atoms, 6×6×6 k-mesh): 5 s on 4 vCPUs (Intel Xeon).", "Our DFT code, HSE06 single point with band energies (2 atoms, 6×6×6 k-mesh, bands at 2 k-points): 8 s on 16 vCPUs (AMD EPYC).", "Our DFT code, r²SCAN single point with band energies (2 atoms, 432 k-points, bands at 4 k-points): 2 s on 4 vCPUs (AMD EPYC 9R45).", "Our DFT code, r²SCAN DFPT Γ-point phonons, permittivity and Born charges with their ground state (2 atoms, 7×7×7 k-mesh, 12×12×12 k-mesh for the density and further k-points of its own for the field's response): 9 s on 4 vCPUs (Intel Xeon 6975P-C).", "pydefect, finite-size charge corrections, 19 runs: 1 to 3 s each on 4 vCPUs, summing to 43 s.", "Its runs, timed or not, include those on the perfect crystal, and any on an element, but not those behind its hull of competing phases."]}}